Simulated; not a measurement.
{"material": "HfW₂ on AlGaN₂(10-10)", "family": "contacts to nitride semiconductors", "design": {"semiconductor": "AlGaN2", "face": "(10-10)", "contact": "HfW2"}, "name": "HfW₂ on AlGaN₂(10-10)", "semiconductor": "AlGaN2", "semiconductor_face": "(10-10)", "contact": "HfW2", "contact_structure": "relaxed from COD 1538989", "contact_space_group": "Fd-3m", "spin": "none, so any magnetic order is left out", "terminating_element": null, "segregated_element": null, "method": "Periodic cells of alternating semiconductor and contact, each with two interfaces and its own orientation of the contact, which takes the strain. The learned potential PET-MAD chose each cell's endings and arrangement. Our DFT code then relaxed all but the semiconductor's middle in r²SCAN (PAW, 480 eV). A barrier joins r²SCAN's Fermi level to the bulk's HSE06 band edges through the electrostatic potential in that middle, with spin–orbit coupling in the valence edge. It is the named face's, and the interface energy is the mean of that face's and the opposite one's. The interface energy is against the bulk semiconductor and the strained contact, whose strain energy is the learned potential's, at the chemical potentials given, which are in the middle of any range that is left free, and against the pure element for any added atoms. That with no reservoir has each cell at the potentials that favour it least, of those that the two crystals allow with the difference between the two mixed elements held as given. A relaxation has settled once its forces are under 0.12 eV/Å and the next step promises under 0.03 eV, or once they are under 0.35 eV/Å and two steps have gained under 0.03 eV.", "check_against_measurements": {"summary": "This method failed its comparison with measurements on such contacts. Against published electron barriers of 13 contacts on GaN and AlN, it was 1.16 eV off (root mean square), though studies of n-type and p-type layers differ by more than that among themselves. Within one study, the difference between two contacts was 1.00 eV off, which is worse than the 0.42 eV of predicting none. AlGaN₂, BN, most compounds and interface energies are unchecked. That comparison came before the search was made to favour stoichiometric faces, and a rerun of most of its cases was still worse than predicting none. The calculated gaps of GaN and AlN are 3.15 and 5.61 eV, against a measured 3.43 (Liu et al., MRS Proceedings) and 6.02 (Physical Review B 82, 075208, 2010). So these values are this method's, and aren't known to be a real contact's.", "properties": {}}, "notes": ["this face is nonpolar, but the ordered crystal's two sides differ, so the barrier is one side's, and is rough, as the potential's slope in the semiconductor's middle is followed in a straight line to the face", "every interface is clean and at 0 K; the search lets the outer 3 to 4 Å of each crystal mix, which for a reactive metal can take up most or all of the contact, as that may be only 11 Å thick", "the search is short and can miss the lowest arrangement, and the barriers have no image lowering or band bending", "the k-mesh is shifted to leave out the zone's centre, so states at a band's very edge aren't sampled; a negative barrier means that the Fermi level lies in the band, and its size is rough", "VASP supplied the band edges' small steps from the k-mesh to the true extrema, and the spin–orbit shift", "the two mixed elements' chemical potentials differ as the energies of formation of AlN and GaN do, or as nearly as the contact allows", "in choosing the cells, any more or less N than a stoichiometric face has was priced at whichever end of the semiconductor's range of chemical potentials favours it least", "AlGaN₂ is an ordered crystal, which stands for the alloy with equal parts"], "caution": "Some of these results are doubtful; see the notes after them.", "electron_barrier_eV": 1.64, "hole_barrier_eV": 2.55, "hse06_band_gap_eV": 4.18, "interface_energy_J_per_m2": 0.81, "interface_energy_with_no_reservoir_J_per_m2": 1.32, "values_are": "means over the cells", "cells_without_a_result": 0, "barrier_standard_error_eV": 0.27, "barrier_standard_error_is": "from the 0.27 eV by which such a contact's cells usually scatter", "chemical_potentials_against_the_elements_eV": {"Al": -2.6, "Ga": -0.65, "N": -0.65, "Hf": -0.25, "W": -0.12}, "cells": [{"contact_face": "(111)", "contact_strains_percent": [1.6, -5.0], "area_angstrom2": 48.1, "formula": "Al23Ga24Hf17N50W25", "electron_barrier_eV": 1.64, "hole_barrier_eV": 2.55, "interface_energy_J_per_m2": 0.81, "rough_electron_barrier_at_the_opposite_face_eV": 0.97, "k_mesh": [6, 4, 1], "largest_force_eV_per_angstrom": 0.111, "relaxation_settled": true, "thickest_mixed_layer_angstrom": 2.0, "contact_atoms": 42, "contact_atoms_over_3.6_angstrom_from_the_semiconductors": 26, "structure_from_the_learned_potential": {"lattice_angstrom": [[0.0, 5.098, 0.0], [-9.436, 0.0, 0.0], [2.858, 1.023, 38.083]], "species": ["W", "W", "W", "W", "W", "W", "Hf", "Hf", "Ga", "W", "Hf", "Hf", "N", "N", "N", "Ga", "Hf", "N", "Al", "Al", "Al", "N", "N", "N", "N", "N", "Ga", "Ga", "Ga", "Al", "N", "Al", "N", "Al", "N", "Ga", "N", "Ga", "N", "Ga", "N", "Al", "N", "Al", "N", "Al", "N", "Ga", "N", "Ga", "N", "Ga", "N", "Al", "N", "Al", "N", "Al", "N", "Ga", "N", "Ga", "N", "Ga", "N", "Al", "N", "Al", "N", "Al", "N", "Ga", "N", "Ga", "N", "Ga", "N", "Al", "N", "Al", "N", "Al", "N", "Ga", "N", "Ga", "N", "Ga", "N", "Al", "Al", "N", "N", "Al", "N", "Ga", "N", "N", "Ga", "N", "Ga", "Al", "N", "Al", "Ga", "N", "N", "N", "N", "Hf", "Hf", "W", "W", "Hf", "Hf", "W", "W", "W", "W", "W", "W", "Hf", "Hf", "W", "W", "Hf", "Hf", "W", "W", "W", "W", "W", "W", "Hf", "Hf", "W", "W", "Hf", "Hf"], "cartesian_positions_angstrom": [[-5.339, 3.691, -14.286], [-7.724, 4.919, -14.244], [-2.949, 2.443, -14.156], [-5.34, 1.14, -14.192], [-0.638, 1.147, -14.091], [-0.645, 3.713, -14.048], [-7.719, 2.273, -12.702], [-3.054, 5.147, -12.315], [-4.338, 2.652, -12.096], [-9.331, 5.077, -11.801], [-6.205, 4.729, -11.682], [-1.504, 2.58, -11.036], [-1.548, 0.477, -10.648], [-7.631, 0.78, -10.484], [-4.697, 0.341, -10.401], [-8.285, 3.151, -10.371], [-5.776, 2.029, -10.03], [-1.606, 3.132, -8.874], [-1.568, 5.056, -8.78], [-7.854, 0.115, -8.618], [-4.626, 4.936, -8.6], [-4.778, 3.098, -8.534], [-7.849, 3.297, -8.521], [-6.25, 0.618, -7.748], [-0.026, 0.589, -7.787], [-3.086, 0.501, -7.758], [-3.116, 2.465, -7.784], [-0.086, 2.551, -7.761], [-6.33, 2.584, -7.503], [-6.284, 0.042, -5.864], [-6.299, 3.267, -5.808], [-3.124, -0.018, -5.908], [-3.139, 3.177, -5.962], [-9.448, 0.011, -5.919], [-9.447, 3.209, -5.951], [-7.864, 2.55, -4.994], [-7.864, 0.584, -4.994], [-4.718, 2.55, -4.994], [-4.718, 0.584, -4.994], [-1.573, 2.55, -4.994], [-1.573, 0.584, -4.994], [-4.718, 0.012, -3.178], [-4.718, 3.217, -3.178], [-1.573, 0.012, -3.178], [-1.573, 3.217, -3.178], [-7.864, 0.012, -3.178], [-7.864, 3.217, -3.178], [-6.291, 2.55, -2.27], [-6.291, 0.584, -2.27], [-3.145, 2.55, -2.27], [-3.145, 0.584, -2.27], [-9.436, 2.55, -2.27], [-9.436, 0.584, -2.27], [-3.145, 0.012, -0.454], [-3.145, 3.217, -0.454], [-9.436, 0.012, -0.454], [-9.436, 3.217, -0.454], [-6.291, 0.012, -0.454], [-6.291, 3.217, -0.454], [-4.718, 2.55, 0.454], [-4.718, 0.584, 0.454], [-1.573, 2.55, 0.454], [-1.573, 0.584, 0.454], [-7.864, 2.55, 0.454], [-7.864, 0.584, 0.454], [-1.573, 0.012, 2.27], [-1.573, 3.217, 2.27], [-7.864, 0.012, 2.27], [-7.864, 3.217, 2.27], [-4.718, 0.012, 2.27], [-4.718, 3.217, 2.27], [-3.145, 2.55, 3.178], [-3.145, 0.584, 3.178], [-9.436, 2.55, 3.178], [-9.436, 0.584, 3.178], [-6.291, 2.55, 3.178], [-6.291, 0.584, 3.178], [-9.436, 0.012, 4.994], [-9.436, 3.217, 4.994], [-6.291, 0.012, 4.994], [-6.291, 3.217, 4.994], [-3.145, 0.012, 4.994], [-3.145, 3.217, 4.994], [-1.546, 2.544, 5.888], [-1.6, 0.581, 5.939], [-7.869, 2.532, 5.885], [-7.856, 0.58, 5.874], [-4.73, 2.548, 5.84], [-4.714, 0.591, 5.925], [-7.928, 5.095, 7.681], [-4.742, 5.11, 7.716], [-7.848, 3.207, 7.685], [-4.708, 3.232, 7.709], [-1.524, 5.122, 7.79], [-1.527, 3.235, 7.804], [-3.126, 2.504, 8.33], [-9.426, 0.602, 8.54], [-6.32, 0.567, 8.589], [-6.295, 2.51, 8.563], [-3.195, 0.64, 8.712], [-9.362, 2.471, 8.707], [-6.431, 4.994, 10.294], [-6.27, 3.131, 10.344], [-3.33, 0.762, 10.58], [-8.231, 2.97, 10.913], [-3.235, 2.435, 11.504], [-4.972, 0.28, 11.507], [-7.883, 4.915, 11.632], [-2.009, 5.106, 11.636], [-5.074, 3.251, 12.092], [-0.208, 0.903, 12.267], [-1.953, 3.432, 12.647], [-6.605, 0.863, 12.885], [-3.433, 0.824, 13.333], [-8.133, 3.48, 13.575], [-3.364, 3.446, 14.942], [-1.048, 2.164, 14.97], [-1.02, 4.713, 15.01], [-5.714, 2.186, 15.025], [-5.735, 4.723, 15.024], [-8.129, 0.927, 15.097], [-8.077, 3.455, 16.731], [-3.357, 0.895, 16.661], [-4.925, 3.445, 17.223], [-0.22, 0.901, 17.239], [-6.487, 0.901, 17.815], [-1.778, 3.444, 17.784], [-4.119, 4.715, 19.431], [-8.833, 2.173, 19.482], [-4.117, 2.173, 19.439], [-8.831, 4.722, 19.49], [-6.482, 3.448, 19.481], [-1.744, 0.9, 19.448], [-6.464, 0.894, 21.146], [-1.728, 3.451, 21.127], [-3.313, 0.903, 21.617], [-7.996, 3.45, 21.718], [-4.882, 3.433, 22.209], [-0.126, 0.913, 22.284]]}, "structure_relaxed_in_r2scan": {"lattice_angstrom": [[0.0, 5.098, 0.0], [-9.436, 0.0, 0.0], [2.824, 1.028, 38.045]], "species": ["W", "W", "W", "W", "W", "W", "Hf", "Hf", "Ga", "W", "Hf", "Hf", "N", "N", "N", "Ga", "Hf", "N", "Al", "Al", "Al", "N", "N", "N", "N", "N", "Ga", "Ga", "Ga", "Al", "N", "Al", "N", "Al", "N", "Ga", "N", "Ga", "N", "Ga", "N", "Al", "N", "Al", "N", "Al", "N", "Ga", "N", "Ga", "N", "Ga", "N", "Al", "N", "Al", "N", "Al", "N", "Ga", "N", "Ga", "N", "Ga", "N", "Al", "N", "Al", "N", "Al", "N", "Ga", "N", "Ga", "N", "Ga", "N", "Al", "N", "Al", "N", "Al", "N", "Ga", "N", "Ga", "N", "Ga", "N", "Al", "Al", "N", "N", "Al", "N", "Ga", "N", "N", "Ga", "N", "Ga", "Al", "N", "Al", "Ga", "N", "N", "N", "N", "Hf", "Hf", "W", "W", "Hf", "Hf", "W", "W", "W", "W", "W", "W", "Hf", "Hf", "W", "W", "Hf", "Hf", "W", "W", "W", "W", "W", "W", "Hf", "Hf", "W", "W", "Hf", "Hf"], "cartesian_positions_angstrom": [[-5.347, 3.694, -14.263], [-7.753, 4.918, -14.186], [-2.969, 2.444, -14.117], [-5.348, 1.135, -14.155], [-0.66, 1.161, -14.087], [-0.655, 3.723, -14.057], [-7.734, 2.281, -12.679], [-3.008, 5.138, -12.308], [-4.338, 2.677, -12.056], [-9.309, 5.117, -11.798], [-6.203, 4.746, -11.67], [-1.47, 2.572, -11.113], [-1.589, 0.44, -10.65], [-7.613, 0.805, -10.456], [-4.694, 0.441, -10.399], [-8.358, 3.134, -10.362], [-5.82, 2.067, -10.029], [-1.595, 3.128, -8.842], [-1.567, 5.043, -8.806], [-7.847, 0.116, -8.64], [-4.627, 4.971, -8.623], [-4.788, 3.133, -8.512], [-7.834, 3.292, -8.517], [-6.253, 0.629, -7.716], [-0.02, 0.59, -7.781], [-3.083, 0.514, -7.754], [-3.116, 2.476, -7.812], [-0.08, 2.551, -7.77], [-6.325, 2.598, -7.498], [-6.285, 0.044, -5.883], [-6.299, 3.267, -5.784], [-3.125, -0.016, -5.93], [-3.14, 3.178, -5.945], [-9.449, 0.012, -5.942], [-9.444, 3.207, -5.931], [-7.864, 2.55, -4.994], [-7.864, 0.584, -4.994], [-4.718, 2.55, -4.994], [-4.718, 0.584, -4.994], [-1.573, 2.55, -4.994], [-1.573, 0.584, -4.994], [-4.718, 0.012, -3.178], [-4.718, 3.217, -3.178], [-1.573, 0.012, -3.178], [-1.573, 3.217, -3.178], [-7.864, 0.012, -3.178], [-7.864, 3.217, -3.178], [-6.291, 2.55, -2.27], [-6.291, 0.584, -2.27], [-3.145, 2.55, -2.27], [-3.145, 0.584, -2.27], [-9.436, 2.55, -2.27], [-9.436, 0.584, -2.27], [-3.145, 0.012, -0.454], [-3.145, 3.217, -0.454], [-9.436, 0.012, -0.454], [-9.436, 3.217, -0.454], [-6.291, 0.012, -0.454], [-6.291, 3.217, -0.454], [-4.718, 2.55, 0.454], [-4.718, 0.584, 0.454], [-1.573, 2.55, 0.454], [-1.573, 0.584, 0.454], [-7.864, 2.55, 0.454], [-7.864, 0.584, 0.454], [-1.573, 0.012, 2.27], [-1.573, 3.217, 2.27], [-7.864, 0.012, 2.27], [-7.864, 3.217, 2.27], [-4.718, 0.012, 2.27], [-4.718, 3.217, 2.27], [-3.145, 2.55, 3.178], [-3.145, 0.584, 3.178], [-9.436, 2.55, 3.178], [-9.436, 0.584, 3.178], [-6.291, 2.55, 3.178], [-6.291, 0.584, 3.178], [-9.436, 0.012, 4.994], [-9.436, 3.217, 4.994], [-6.291, 0.012, 4.994], [-6.291, 3.217, 4.994], [-3.145, 0.012, 4.994], [-3.145, 3.217, 4.994], [-1.553, 2.545, 5.922], [-1.599, 0.586, 5.906], [-7.868, 2.53, 5.901], [-7.852, 0.583, 5.847], [-4.723, 2.549, 5.873], [-4.716, 0.591, 5.907], [-7.923, 5.094, 7.671], [-4.737, 5.113, 7.718], [-7.827, 3.21, 7.674], [-4.702, 3.227, 7.718], [-1.53, 5.135, 7.784], [-1.541, 3.242, 7.789], [-3.123, 2.546, 8.457], [-9.421, 0.627, 8.468], [-6.32, 0.556, 8.569], [-6.294, 2.501, 8.597], [-3.191, 0.643, 8.683], [-9.357, 2.489, 8.723], [-6.424, 4.954, 10.28], [-6.292, 3.091, 10.382], [-3.318, 0.771, 10.564], [-8.306, 3.018, 10.898], [-3.184, 2.476, 11.431], [-4.962, 0.277, 11.448], [-7.883, 4.959, 11.558], [-2.013, 5.134, 11.631], [-4.982, 3.308, 12.082], [-0.203, 0.871, 12.294], [-1.874, 3.464, 12.673], [-6.611, 0.935, 12.811], [-3.382, 0.886, 13.31], [-8.121, 3.528, 13.534], [-3.383, 3.468, 14.942], [-1.042, 2.184, 14.966], [-1.012, 4.728, 14.987], [-5.73, 2.207, 14.962], [-5.731, 4.747, 15.001], [-8.105, 0.94, 15.04], [-8.088, 3.472, 16.705], [-3.379, 0.914, 16.633], [-4.933, 3.465, 17.216], [-0.229, 0.92, 17.234], [-6.507, 0.92, 17.795], [-1.789, 3.463, 17.77], [-4.146, 4.736, 19.426], [-8.855, 2.19, 19.465], [-4.136, 2.186, 19.421], [-8.859, 4.739, 19.467], [-6.498, 3.467, 19.449], [-1.779, 0.915, 19.432], [-6.492, 0.911, 21.121], [-1.754, 3.464, 21.111], [-3.352, 0.915, 21.617], [-8.044, 3.469, 21.688], [-4.912, 3.44, 22.198], [-0.162, 0.922, 22.273]]}}], "notes_on_the_results": {"notes": ["in its cell the two crystals have mixed, so the interface isn't abrupt: the barrier there is that of the mixed layer found, and not of the contact's own crystal and face, and the interface energy includes the heat of that reaction, as far as this thin cell and short search let it go", "the search could add or remove atoms at the chemical potentials given, as if from a reservoir, and the interface energy includes what that gained; had the two crystals been their only source, with pure elements left over or the alloy's proportions shifted, the same cells would give 1.32 J/m², or less if those elements reacted in turn"]}, "run_times": ["structure search with the learned potential PET-MAD (139 atoms): 733 s on 16 vCPUs (AMD EPYC).", "r²SCAN relaxation in our DFT code (139 atoms): 290 s on 16 vCPUs (AMD EPYC).", "r²SCAN single point in our DFT code (139 atoms): 1,273 s on 16 vCPUs (AMD EPYC)."]}